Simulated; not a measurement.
{"formula": "Na4CeAc3S8", "space_group": "R-3m", "property": "relaxed structure and formation energy", "method": {"name": "r²SCAN+rVV10", "program": "dft", "known_error": "On compounds with a large volume per atom in our tests, it missed measured formation enthalpies by 0.06 eV per atom and volumes by 1.7% on average."}, "notes": ["A learned potential took the relaxation's first steps, and DFT finished it. No distortion of lower symmetry was looked for, except any that an order of spins or orbitals brings, so the crystal may be unstable against one.", "The values with spin–orbit coupling rest on a further run, with no atom moved and the spins started along c. All the others leave it out.", "The hull is built from a list of measured and predicted phases of these elements, in the same method. Most of those were relaxed by a learned potential and then loosely by DFT, which in a few left the potential's cell as it was.", "A label such as Na1 counts that element's sites, in the structure's order.", "The formation energy is relative to bcc Na, fcc Ce, fcc Ac and orthorhombic S₈.", "Our list of phases has no other structure of this formula, so none was compared.", "r²SCAN leaves the 4f electron of trivalent Ce at the Fermi level, which can make an insulator a metal. A partly filled 4f shell has several states in r²SCAN, and a calculation can end in one that is up to 0.1 eV per atom above the lowest.", "Actinium has no stable isotope, so this crystal is radioactive.", "r²SCAN+rVV10 can choose the wrong magnetic order, or give one to a crystal that really has none.", "The moment on Ce is the spin alone, without the orbital moment, which opposes the spin and is usually larger."], "caution": "Some of these results are doubtful; see the notes after them.", "structure": {"cell": {"a": 8.6, "c": 19.739}, "sites": [["Na", "3a", 0, 0, 0], ["Na", "9e", 0.5, 0, 0], ["Ce", "3b", 0, 0, 0.5], ["Ac", "9d", 0.5, 0, 0.5], ["S", "6c", 0, 0, 0.2491], ["S", "18h", 0.1621, 0.8379, 0.5807]], "relaxed_in": "r²SCAN+rVV10", "before_relaxation": {"source": "a calculated one from the Alexandria database", "space_group": "R-3m", "cell": {"a": 8.635, "c": 20.085}, "sites": [["Na", "3a", 0, 0, 0], ["Na", "9e", 0.5, 0, 0], ["Ce", "3b", 0, 0, 0.5], ["Ac", "9d", 0.5, 0, 0.5], ["S", "6c", 0, 0, 0.2475], ["S", "18h", 0.1619, 0.8381, 0.579]]}}, "values": {"formation_energy_eV_per_atom": -2.092, "energy_above_hull_meV_per_atom": 10, "cohesive_energy_eV_per_atom": 4.9, "band_gap_eV": 1.03, "density_g_per_cm3": 4.61, "volume_Å3_per_atom": 26.34, "magnetic_order": "ferromagnetic", "kind_of_order_is_decided_in_this_method": false, "net_moment_μB_per_formula_unit": 1.0, "formation_energy_with_spin_orbit_eV_per_atom": -2.09, "band_gap_with_spin_orbit_eV": 0.99, "dimensions_of_bonding": 3, "is_polar": false, "nearest_neighbours_Å": {"Ce–S": 2.89, "Ac–S": 2.97, "Na–S": 2.98}, "neighbours": {"Na1": "6 S at 3.06 Å [NaS₆ octahedron]", "Na2": "6 S (4 at 2.98 and 2 at 2.99 Å) [NaS₆ octahedron]", "Ce": "6 S at 2.89 Å [CeS₆ octahedron]", "Ac": "6 S (2 at 2.97 and 4 at 2.98 Å) [AcS₆ octahedron, angles 84 to 96°]", "S1": "3 Ac at 2.97 Å and 3 Na at 2.99 Å", "S2": "1 Ce at 2.89 Å, 2 Ac at 2.98 Å and 3 Na (2 at 2.98 and 1 at 3.06 Å)"}, "lowest_mixture_of_other_formulas": [{"formula": "NaAcS2", "space_group": "I4_1/amd", "share_of_atoms": 0.75, "formation_energy_eV_per_atom": -2.11, "structure_is_by_analogy": true}, {"formula": "NaCeS2", "space_group": "R-3m", "share_of_atoms": 0.25, "formation_energy_eV_per_atom": -2.076, "structure_is_from": "the Materials Project"}], "energy_above_that_mixture_meV_per_atom": 10}, "notes_on_the_results": {"notes": ["Another state ties with parallel spins, which are shown by convention.", "Through its 6 S, Na1 shares edges with 6 Na and 6 Ac, and corners with 6 Ce. Through its 6 S, Na2 shares edges with 6 Na, 2 Ce and 4 Ac, and corners with 6 Ac. Through its 6 S, Ce shares edges with 6 Na and 6 Ac, and corners with 6 Na. Through its 6 S, Ac shares edges with 6 Na, 2 Ce and 4 Ac, and corners with 6 Na.", "The magnetic order is undecided, since the lowest states are too close to rank with confidence. The spins lie 8.2 Å or more apart and hardly couple, so they would be paramagnetic at all but the lowest temperatures.", "Whether the band gap is direct is left open, since the calculated cell is nearly 4 copies of a smaller one, whose bands it folds together.", "Beside the open 4f shell of trivalent Ce, the gap in r²SCAN+rVV10 usually opens at the 4f levels, and one of this size was typically a third of HSE06's in our tests."]}, "run_times": {"relaxation_and_ground_state": ["The learned potential PET-MAD, first guess at the structure, which DFT may not use (16 atoms): 20 s on 4 vCPUs (AMD EPYC).", "r²SCAN+rVV10 single point, 4 runs (16 atoms): from 34 s (16 k-points, light settings) to 91 s (3×3×3 k-mesh, spin-polarised) on 4 vCPUs (Intel Xeon), summing to 4.0 min.", "r²SCAN+rVV10 single point, 6 runs (spin-polarised): from 31 s (32 atoms, 16 k-points, light settings) to 4.0 min (32 atoms, 64 k-points) on 16 vCPUs (Intel Xeon), summing to 7.7 min.", "r²SCAN+rVV10 relaxation (16 atoms, 4×4×4 k-mesh, spin-polarised, 6 steps): 3.6 min on 16 vCPUs (Intel Xeon).", "r²SCAN+rVV10 single point with band energies, 4 runs (16 atoms, spin-polarised): from 40 s (16 k-points, bands at 14 k-points) to 77 s (128 k-points, bands at 15 k-points) on 16 vCPUs (Intel Xeon), summing to 3.7 min.", "r²SCAN+rVV10+SOC single point with band energies (16 atoms, 16 k-points, bands at 14 k-points): 2.3 min on 16 vCPUs (Intel Xeon).", "Together these used 4.9 vCPU-hours."]}}